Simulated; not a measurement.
{"material": "amorphous B₁O₀.₉₁N₀.₃₉ on InGaAs₂", "family": "amorphous insulators on silicon, germanium and other cubic channels", "design": {"channel": "InGaAs2", "host": "B", "guest": null, "share": 0.3, "nitrogen": 0.3}, "what": "one periodic stack of amorphous B₁O₀.₉₁N₀.₃₉ and InGaAs₂(001), with two interfaces", "formula": "Ga24In24As40B84N36O84", "method": "A stack is periodic, with two abrupt interfaces on InGaAs₂(001), and has no native oxide, interlayer, hydrogen or fixed charge. Both of the channel's faces end in Ga and In. The insulator has just enough extra anions to take the electrons of the faces' cut bonds. The channel is an unstrained, ordered cell of eight atoms, and not a random alloy. The insulator was melted and quenched between the faces by the learned potential PET-MAD, with every mass set to 25 u, under restraints that keep the channel whole, its back bonds free of anions, the anions apart and the film unpolarised. Then r²SCAN relaxed it for up to about eight steps at one k-point, with the channel's inner planes held, and lined up the two sides by the potentials at their atoms. The insulator's edges are medians over 6 cells of the glass alone, which PET-MAD quenched and r²SCAN relaxed. They are from PBE0 with 1/ε∞ of exact exchange, in one snapshot of PET-MAD's zero-point and 300 K vibrations. The channel's edges are HSE06's at r²SCAN's lattice, with the valence edge raised as spin–orbit coupling raises r²SCAN's. The code is our DFT code, but for the channel's lattice and spin–orbit shift and the glass's ε∞, which are VASP's.", "check_against_measurements": {"summary": "This method failed its check, against internal photoemission from one group on 12 channels and photoemission from seven groups on silicon. Between channels, a change in the insulator's conduction edge over the channel's valence edge was 0.68 eV off (root mean square), where 0.5 was allowed and predicting no change gives 0.70. A change of insulator was 0.69 eV off for electrons, against 0.64, and 0.87 for holes, against 0.92. Without silica, both were about twice as far off as predicting no change. Against internal photoemission, the conduction edges of insulators other than silica lay 0.5 eV too low on silicon, on average, and 0.5 eV too high on germanium. Barriers for holes were 0.7 eV too high on average, and Al₂O₃'s and HfO₂'s on silicon 0.9 to 2.3 eV too high. Nine of the alloy channels weren't compared, SiGe among them. The channel's gap, which the barrier for electrons subtracts, is unchecked, as are the density, the permittivity and the bonds.", "properties": {}}, "caveats": ["The potential feels no long-range field, and it sets where the ions near the interface end up, and so the interface's dipole. Melting eight pairs again in r²SCAN moved their mean barriers by up to 0.7 eV, and the standard errors leave that out.", "A stack has a gap if r²SCAN gives it over 0.3 eV at its one k-point. The others are averaged in, and the mean is unsound if they are the majority.", "By our own rule, a cell is partly crystallised if its cations' strongest Bragg peak is over half a perfect crystal's. Glassy ones have 0.15 to 0.4 of it, and some lie between.", "The hybrid's gaps of these glasses can miss those of real films by about 2 eV either way. Silica's is 9.9 eV against a measured 8.9 (Afanas'ev and Stesmans, 2000)."], "this_stack": {"electron_barrier_ev": null, "hole_barrier_ev": null, "r2scan_gap_at_one_k_point_ev": 0.104}, "mean_of_all_stacks": {"electron_barrier_ev": null, "hole_barrier_ev": null, "percent_with_a_gap": 30.0}, "partly_crystallised": false, "strongest_bragg_peak_of_the_cations": 0.109, "mean_atom_of_the_channel_faces": {"bonds_to_insulator_anions": 2.0, "bonds_to_insulator_cations": 0.188, "bonds_along_the_face": 0.125, "share_with_under_four_bonds": 0.0}, "largest_force_left_ev_angstrom": 0.407, "quench_ps": 13.8, "structure_from_learned_potential": {"lattice_angstrom": [[11.782, 0.0, 0.0], [0.0, 11.782, 0.0], [0.0, 0.0, 36.82]], "sites_fractional": [["Ga", 0.0263, 0.0084, 0.3982], ["In", 0.2882, 0.2634, 0.4028], ["Ga", 0.9932, 0.506, 0.3942], ["In", 0.2715, 0.7865, 0.3986], ["Ga", 0.49, 0.011, 0.3986], ["In", 0.7889, 0.2712, 0.4023], ["Ga", 0.4994, 0.4869, 0.3931], ["In", 0.7048, 0.7396, 0.4125], ["As", 0.1197, 0.3693, 0.3633], ["As", 0.3888, 0.1347, 0.3546], ["As", 0.1109, 0.8681, 0.3577], ["As", 0.3884, 0.6345, 0.3603], ["As", 0.6283, 0.3663, 0.3591], ["As", 0.9006, 0.1323, 0.3608], ["As", 0.6099, 0.8746, 0.3639], ["As", 0.8659, 0.6396, 0.364], ["Ga", 0.0074, 0.2551, 0.3193], ["In", 0.2497, 0.0014, 0.3194], ["Ga", 0.9929, 0.7459, 0.3195], ["In", 0.2494, 0.5015, 0.322], ["Ga", 0.5059, 0.2533, 0.3174], ["In", 0.7531, 0.0028, 0.3226], ["Ga", 0.5014, 0.7529, 0.3195], ["In", 0.7512, 0.5039, 0.3202], ["As", 0.1151, 0.125, 0.28], ["As", 0.385, 0.375, 0.28], ["As", 0.1151, 0.625, 0.28], ["As", 0.385, 0.875, 0.28], ["As", 0.6151, 0.125, 0.28], ["As", 0.885, 0.375, 0.28], ["As", 0.6151, 0.625, 0.28], ["As", 0.885, 0.875, 0.28], ["Ga", 0.0, 0.0, 0.24], ["In", 0.25, 0.25, 0.24], ["Ga", 0.0, 0.5, 0.24], ["In", 0.25, 0.75, 0.24], ["Ga", 0.5, 0.0, 0.24], ["In", 0.75, 0.25, 0.24], ["Ga", 0.5, 0.5, 0.24], ["In", 0.75, 0.75, 0.24], ["As", 0.1151, 0.375, 0.2], ["As", 0.385, 0.125, 0.2], ["As", 0.1151, 0.875, 0.2], ["As", 0.385, 0.625, 0.2], ["As", 0.6151, 0.375, 0.2], ["As", 0.885, 0.125, 0.2], ["As", 0.6151, 0.875, 0.2], ["As", 0.885, 0.625, 0.2], ["Ga", 0.0, 0.25, 0.16], ["In", 0.25, 0.0, 0.16], ["Ga", 0.0, 0.75, 0.16], ["In", 0.25, 0.5, 0.16], ["Ga", 0.5, 0.25, 0.16], ["In", 0.75, 0.0, 0.16], ["Ga", 0.5, 0.75, 0.16], ["In", 0.75, 0.5, 0.16], ["As", 0.1151, 0.125, 0.12], ["As", 0.385, 0.375, 0.12], ["As", 0.1151, 0.625, 0.12], ["As", 0.385, 0.875, 0.12], ["As", 0.6151, 0.125, 0.12], ["As", 0.885, 0.375, 0.12], ["As", 0.6151, 0.625, 0.12], ["As", 0.885, 0.875, 0.12], ["Ga", 0.0016, 0.9996, 0.0833], ["In", 0.2464, 0.2546, 0.078], ["Ga", 0.0019, 0.498, 0.0778], ["In", 0.2592, 0.7418, 0.0798], ["Ga", 0.5038, 0.0022, 0.08], ["In", 0.7457, 0.2574, 0.0779], ["Ga", 0.5103, 0.4937, 0.0802], ["In", 0.7481, 0.7536, 0.0804], ["As", 0.1122, 0.3743, 0.0348], ["As", 0.3983, 0.1389, 0.0386], ["As", 0.1324, 0.8905, 0.0459], ["As", 0.3894, 0.6061, 0.0428], ["As", 0.628, 0.3957, 0.0332], ["As", 0.8857, 0.1188, 0.0454], ["As", 0.6024, 0.8674, 0.0415], ["As", 0.8878, 0.6342, 0.0405], ["Ga", 0.0038, 0.2182, 0.0008], ["In", 0.2353, 0.038, 0.0036], ["Ga", 0.0129, 0.7711, 0.0093], ["In", 0.2939, 0.4572, 0.9977], ["Ga", 0.4707, 0.3008, 0.9982], ["In", 0.7608, 0.979, 0.0087], ["Ga", 0.4641, 0.7347, 0.9953], ["In", 0.7306, 0.57, 0.9922], ["O", 0.361, 0.0089, 0.9536], ["B", 0.9743, 0.8518, 0.9063], ["O", 0.8848, 0.251, 0.9697], ["B", 0.8081, 0.7871, 0.6091], ["O", 0.2223, 0.7099, 0.4505], ["B", 0.8353, 0.1818, 0.7658], ["B", 0.5496, 0.1506, 0.9224], ["B", 0.6581, 0.7021, 0.7762], ["B", 0.4505, 0.1513, 0.4535], ["O", 0.7537, 0.4139, 0.7827], ["O", 0.3024, 0.9016, 0.7487], ["B", 0.1608, 0.4931, 0.7434], ["N", 0.0686, 0.4601, 0.937], ["O", 0.6006, 0.4227, 0.4648], ["B", 0.5948, 0.6434, 0.6226], ["B", 0.1169, 0.6492, 0.4512], ["B", 0.6882, 0.506, 0.79], ["B", 0.6521, 0.8672, 0.4857], ["N", 0.9629, 0.0035, 0.4455], ["B", 0.4802, 0.0449, 0.8153], ["O", 0.3031, 0.761, 0.9873], ["B", 0.3251, 0.8643, 0.8789], ["B", 0.0426, 0.6682, 0.8876], ["O", 0.0595, 0.7812, 0.894], ["B", 0.2041, 0.3043, 0.7662], ["B", 0.5108, 0.7185, 0.4826], ["O", 0.0761, 0.0278, 0.7862], ["B", 0.7734, 0.5254, 0.7083], ["B", 0.3129, 0.8077, 0.5416], ["O", 0.757, 0.0488, 0.4417], ["O", 0.2382, 0.711, 0.8002], ["B", 0.3041, 0.0167, 0.5568], ["B", 0.7696, 0.7937, 0.9067], ["O", 0.1794, 0.6049, 0.7504], ["N", 0.7029, 0.2409, 0.4526], ["O", 0.4664, 0.9157, 0.6253], ["B", 0.6155, 0.3116, 0.918], ["O", 0.4206, 0.374, 0.7897], ["B", 0.8982, 0.1759, 0.8565], ["B", 0.2225, 0.6916, 0.9739], ["B", 0.0829, 0.6814, 0.6657], ["O", 0.3599, 0.566, 0.7778], ["N", 0.2666, 0.9137, 0.5369], ["B", 0.4649, 0.818, 0.6436], ["B", 0.0488, 0.2908, 0.6632], ["O", 0.1427, 0.1775, 0.8916], ["O", 0.9783, 0.1165, 0.8352], ["O", 0.351, 0.9398, 0.4175], ["O", 0.3614, 0.719, 0.5493], ["N", 0.1639, 0.2109, 0.7773], ["N", 0.3841, 0.7776, 0.6707], ["O", 0.9756, 0.3722, 0.6765], ["N", 0.6134, 0.6902, 0.973], ["N", 0.6765, 0.8517, 0.9244], ["B", 0.6677, 0.0765, 0.7459], ["N", 0.1789, 0.7274, 0.6682], ["O", 0.4086, 0.7149, 0.4651], ["O", 0.7904, 0.4052, 0.4804], ["O", 0.1069, 0.7154, 0.9745], ["B", 0.9668, 0.466, 0.9536], ["B", 0.4797, 0.9691, 0.5928], ["O", 0.561, 0.32, 0.8341], ["B", 0.1447, 0.0982, 0.7667], ["O", 0.0661, 0.457, 0.7266], ["O", 0.4804, 0.1367, 0.8375], ["O", 0.8599, 0.0355, 0.4996], ["B", 0.9531, 0.6322, 0.4919], ["B", 0.5033, 0.1996, 0.514], ["B", 0.5908, 0.5382, 0.4613], ["N", 0.1164, 0.2198, 0.6837], ["B", 0.9611, 0.2361, 0.6063], ["B", 0.1887, 0.0004, 0.5208], ["B", 0.3161, 0.6463, 0.4649], ["O", 0.9969, 0.9247, 0.9339], ["B", 0.9098, 0.9411, 0.9589], ["B", 0.8724, 0.6619, 0.6625], ["O", 0.4639, 0.2308, 0.4812], ["B", 0.5426, 0.2219, 0.8523], ["N", 0.1855, 0.0631, 0.7299], ["B", 0.216, 0.3734, 0.8565], ["B", 0.3418, 0.5278, 0.8554], ["O", 0.543, 0.8258, 0.49], ["O", 0.8279, 0.0191, 0.9582], ["O", 0.5912, 0.5816, 0.4257], ["N", 0.5819, 0.97, 0.5717], ["B", 0.701, 0.9469, 0.5813], ["O", 0.6613, 0.5188, 0.7193], ["O", 0.4147, 0.8026, 0.8924], ["B", 0.6503, 0.6077, 0.5228], ["O", 0.7168, 0.6965, 0.5347], ["N", 0.5984, 0.2046, 0.8891], ["O", 0.8652, 0.8445, 0.8936], ["O", 0.5049, 0.0844, 0.5216], ["B", 0.2656, 0.8045, 0.6765], ["B", 0.8265, 0.3375, 0.9556], ["B", 0.156, 0.5565, 0.9345], ["O", 0.7274, 0.6148, 0.7873], ["O", 0.4582, 0.8407, 0.7819], ["N", 0.5957, 0.434, 0.9046], ["N", 0.8579, 0.4541, 0.7249], ["O", 0.9521, 0.2386, 0.884], ["O", 0.8943, 0.57, 0.4667], ["B", 0.8568, 0.0294, 0.4618], ["B", 0.0634, 0.2587, 0.8837], ["B", 0.6076, 0.7963, 0.953], ["N", 0.5537, 0.032, 0.9307], ["N", 0.1301, 0.5856, 0.8958], ["O", 0.8865, 0.2845, 0.7618], ["N", 0.306, 0.531, 0.4728], ["O", 0.7936, 0.6033, 0.6814], ["N", 0.2469, 0.5796, 0.9575], ["O", 0.1077, 0.9946, 0.4961], ["O", 0.8004, 0.4919, 0.8882], ["B", 0.6518, 0.9694, 0.9148], ["O", 0.6515, 0.5066, 0.5402], ["B", 0.8307, 0.3867, 0.7568], ["O", 0.6482, 0.3673, 0.5849], ["O", 0.6483, 0.7953, 0.7977], ["B", 0.3452, 0.4649, 0.4471], ["O", 0.3904, 0.0279, 0.792], ["O", 0.2733, 0.8347, 0.8472], ["B", 0.2892, 0.7291, 0.8329], ["B", 0.7787, 0.002, 0.5233], ["O", 0.9857, 0.628, 0.665], ["B", 0.2617, 0.63, 0.7756], ["N", 0.671, 0.9611, 0.5101], ["O", 0.9402, 0.6258, 0.8756], ["B", 0.254, 0.2012, 0.8861], ["B", 0.9807, 0.0786, 0.801], ["N", 0.8626, 0.4578, 0.9657], ["B", 0.8601, 0.4628, 0.458], ["B", 0.5595, 0.8693, 0.7977], ["O", 0.2271, 0.0932, 0.5416], ["B", 0.6667, 0.1259, 0.4462], ["O", 0.7623, 0.6774, 0.9045], ["O", 0.903, 0.8638, 0.9881], ["B", 0.0781, 0.0068, 0.4598], ["O", 0.7267, 0.8204, 0.4617], ["O", 0.0434, 0.2802, 0.625], ["N", 0.7356, 0.3373, 0.9297], ["B", 0.0869, 0.468, 0.8967], ["O", 0.8897, 0.4193, 0.4242], ["N", 0.357, 0.648, 0.8528], ["N", 0.7912, 0.0113, 0.5628], ["O", 0.4139, 0.4647, 0.8763], ["O", 0.0594, 0.6683, 0.4828], ["B", 0.7934, 0.1347, 0.5718], ["B", 0.2809, 0.0297, 0.4308], ["B", 0.8345, 0.6018, 0.8887], ["B", 0.1521, 0.1418, 0.7045], ["O", 0.4871, 0.6062, 0.7002], ["O", 0.2529, 0.4706, 0.8395], ["N", 0.1592, 0.0161, 0.4308], ["O", 0.8885, 0.0888, 0.7779], ["O", 0.7264, 0.8686, 0.6073], ["B", 0.5105, 0.509, 0.8922], ["N", 0.7819, 0.1818, 0.8522], ["O", 0.6965, 0.1881, 0.5591], ["B", 0.5849, 0.6069, 0.7207], ["O", 0.7141, 0.0245, 0.8896], ["B", 0.475, 0.9633, 0.952], ["B", 0.7176, 0.4358, 0.9069], ["N", 0.3348, 0.1328, 0.4413], ["N", 0.5425, 0.7198, 0.645], ["B", 0.3825, 0.9255, 0.7738], ["B", 0.4317, 0.6927, 0.8807], ["N", 0.5805, 0.6194, 0.4902], ["O", 0.6005, 0.6958, 0.7439], ["O", 0.0898, 0.592, 0.4216], ["O", 0.579, 0.4898, 0.8013], ["B", 0.3475, 0.4511, 0.7749], ["B", 0.3247, 0.0389, 0.9188], ["B", 0.6457, 0.4812, 0.5769], ["B", 0.7091, 0.1339, 0.8761], ["N", 0.5087, 0.8605, 0.9657], ["B", 0.6283, 0.2814, 0.561], ["O", 0.2347, 0.9116, 0.6886], ["O", 0.7244, 0.1697, 0.7523], ["O", 0.3329, 0.1492, 0.9079], ["B", 0.4651, 0.6875, 0.6752], ["N", 0.8799, 0.1911, 0.5893], ["B", 0.9698, 0.428, 0.7087], ["O", 0.3848, 0.0301, 0.5817], ["O", 0.5363, 0.2818, 0.5382], ["O", 0.5145, 0.6264, 0.8956], ["N", 0.3866, 0.4054, 0.419], ["O", 0.288, 0.9614, 0.8946], ["B", 0.5813, 0.0073, 0.5338], ["B", 0.8274, 0.6976, 0.5463], ["N", 0.1059, 0.3731, 0.874], ["B", 0.6924, 0.3512, 0.4669], ["N", 0.5491, 0.0937, 0.4385], ["O", 0.2867, 0.2825, 0.8617], ["B", 0.2423, 0.9565, 0.7222], ["O", 0.5391, 0.2455, 0.9454], ["O", 0.8412, 0.7533, 0.6431], ["N", 0.638, 0.5651, 0.6037], ["O", 0.6096, 0.9934, 0.7389], ["O", 0.1183, 0.1388, 0.9806], ["B", 0.5206, 0.3913, 0.8082], ["O", 0.5673, 0.9678, 0.8177], ["O", 0.9151, 0.6616, 0.5252], ["N", 0.2431, 0.4109, 0.7576], ["O", 0.858, 0.738, 0.5796]]}, "structure_after_r2scan": {"lattice_angstrom": [[11.782, 0.0, 0.0], [0.0, 11.782, 0.0], [0.0, 0.0, 36.82]], "sites_fractional": [["Ga", 0.0281, 0.9994, 0.3972], ["In", 0.2891, 0.2584, 0.4026], ["Ga", 0.9966, 0.505, 0.3937], ["In", 0.2824, 0.7738, 0.4023], ["Ga", 0.4916, 0.0023, 0.3976], ["In", 0.7955, 0.2617, 0.4022], ["Ga", 0.4974, 0.4804, 0.3921], ["In", 0.7156, 0.7211, 0.4092], ["As", 0.1196, 0.3646, 0.3634], ["As", 0.3885, 0.129, 0.3539], ["As", 0.1173, 0.8552, 0.3595], ["As", 0.3901, 0.6305, 0.3592], ["As", 0.6273, 0.3573, 0.3595], ["As", 0.9029, 0.1258, 0.3594], ["As", 0.6121, 0.8659, 0.3639], ["As", 0.8699, 0.6336, 0.3615], ["Ga", 0.0056, 0.2542, 0.319], ["In", 0.2453, 0.9961, 0.3203], ["Ga", 0.9948, 0.7459, 0.3193], ["In", 0.2476, 0.4994, 0.3224], ["Ga", 0.5044, 0.2513, 0.3174], ["In", 0.7498, 0.999, 0.3231], ["Ga", 0.5014, 0.7522, 0.3191], ["In", 0.7469, 0.4981, 0.3204], ["As", 0.1151, 0.125, 0.28], ["As", 0.385, 0.375, 0.28], ["As", 0.1151, 0.625, 0.28], ["As", 0.385, 0.875, 0.28], ["As", 0.6151, 0.125, 0.28], ["As", 0.885, 0.375, 0.28], ["As", 0.6151, 0.625, 0.28], ["As", 0.885, 0.875, 0.28], ["Ga", 0.0, 0.0, 0.24], ["In", 0.25, 0.25, 0.24], ["Ga", 0.0, 0.5, 0.24], ["In", 0.25, 0.75, 0.24], ["Ga", 0.5, 0.0, 0.24], ["In", 0.75, 0.25, 0.24], ["Ga", 0.5, 0.5, 0.24], ["In", 0.75, 0.75, 0.24], ["As", 0.1151, 0.375, 0.2], ["As", 0.385, 0.125, 0.2], ["As", 0.1151, 0.875, 0.2], ["As", 0.385, 0.625, 0.2], ["As", 0.6151, 0.375, 0.2], ["As", 0.885, 0.125, 0.2], ["As", 0.6151, 0.875, 0.2], ["As", 0.885, 0.625, 0.2], ["Ga", 0.0, 0.25, 0.16], ["In", 0.25, 0.0, 0.16], ["Ga", 0.0, 0.75, 0.16], ["In", 0.25, 0.5, 0.16], ["Ga", 0.5, 0.25, 0.16], ["In", 0.75, 0.0, 0.16], ["Ga", 0.5, 0.75, 0.16], ["In", 0.75, 0.5, 0.16], ["As", 0.1151, 0.125, 0.12], ["As", 0.385, 0.375, 0.12], ["As", 0.1151, 0.625, 0.12], ["As", 0.385, 0.875, 0.12], ["As", 0.6151, 0.125, 0.12], ["As", 0.885, 0.375, 0.12], ["As", 0.6151, 0.625, 0.12], ["As", 0.885, 0.875, 0.12], ["Ga", 0.0038, 0.9958, 0.0832], ["In", 0.2433, 0.2559, 0.0785], ["Ga", 0.9987, 0.4994, 0.0782], ["In", 0.2531, 0.7459, 0.0804], ["Ga", 0.4954, 0.0056, 0.0798], ["In", 0.7402, 0.2609, 0.0786], ["Ga", 0.5061, 0.4948, 0.0799], ["In", 0.7463, 0.7537, 0.0797], ["As", 0.102, 0.3702, 0.0357], ["As", 0.3871, 0.1331, 0.0382], ["As", 0.1252, 0.8841, 0.0432], ["As", 0.3685, 0.5964, 0.0446], ["As", 0.6192, 0.3904, 0.0335], ["As", 0.8861, 0.1226, 0.0486], ["As", 0.6176, 0.8897, 0.0394], ["As", 0.8813, 0.6306, 0.0401], ["Ga", 0.9938, 0.2171, 0.0007], ["In", 0.2218, 0.0369, 0.0026], ["Ga", 0.0036, 0.7638, 0.0071], ["In", 0.2823, 0.4436, 0.997], ["Ga", 0.4579, 0.2936, 0.0003], ["In", 0.7748, 0.9943, 0.0047], ["Ga", 0.4329, 0.7115, 0.995], ["In", 0.7199, 0.5636, 0.9935], ["O", 0.3349, 0.9836, 0.954], ["B", 0.9619, 0.8325, 0.9065], ["O", 0.8644, 0.2439, 0.9732], ["B", 0.8038, 0.746, 0.6099], ["O", 0.2159, 0.7111, 0.4538], ["B", 0.7741, 0.1614, 0.7648], ["B", 0.5277, 0.1312, 0.9282], ["B", 0.6242, 0.6814, 0.7778], ["B", 0.4527, 0.141, 0.4531], ["O", 0.7389, 0.4, 0.7874], ["O", 0.258, 0.9089, 0.7555], ["B", 0.1326, 0.4372, 0.7516], ["N", 0.0492, 0.4298, 0.937], ["O", 0.5941, 0.4071, 0.4621], ["B", 0.5823, 0.5961, 0.6194], ["B", 0.1095, 0.6544, 0.451], ["B", 0.6654, 0.4871, 0.7936], ["B", 0.6624, 0.8441, 0.4773], ["N", 0.9637, 0.0117, 0.4441], ["B", 0.4535, 0.0279, 0.8207], ["O", 0.2814, 0.7415, 0.9818], ["B", 0.3133, 0.8436, 0.8773], ["B", 0.0167, 0.6431, 0.8896], ["O", 0.0372, 0.7567, 0.8914], ["B", 0.1848, 0.2495, 0.7706], ["B", 0.5113, 0.7047, 0.4713], ["O", 0.9997, 0.0017, 0.7742], ["B", 0.7557, 0.5044, 0.7112], ["B", 0.2907, 0.8087, 0.5199], ["O", 0.7544, 0.035, 0.4415], ["O", 0.2203, 0.677, 0.8011], ["B", 0.3079, 0.999, 0.5523], ["B", 0.7629, 0.7811, 0.9217], ["O", 0.1444, 0.5501, 0.7585], ["N", 0.7108, 0.2299, 0.452], ["O", 0.4638, 0.8685, 0.6212], ["B", 0.5908, 0.2928, 0.9242], ["O", 0.4042, 0.3361, 0.7941], ["B", 0.862, 0.1494, 0.8525], ["B", 0.1997, 0.6705, 0.9704], ["B", 0.0695, 0.6859, 0.6884], ["O", 0.334, 0.5231, 0.7799], ["N", 0.2621, 0.9183, 0.525], ["B", 0.452, 0.7729, 0.64], ["B", 0.0085, 0.2817, 0.6613], ["O", 0.1093, 0.1497, 0.8886], ["O", 0.9327, 0.0912, 0.8282], ["O", 0.3504, 0.9358, 0.4157], ["O", 0.3278, 0.7109, 0.5168], ["N", 0.137, 0.156, 0.778], ["N", 0.3724, 0.742, 0.6686], ["O", 0.9606, 0.3764, 0.6769], ["N", 0.591, 0.6778, 0.98], ["N", 0.664, 0.8409, 0.9355], ["B", 0.5937, 0.085, 0.7447], ["N", 0.1711, 0.7207, 0.6889], ["O", 0.4085, 0.6923, 0.4536], ["O", 0.7839, 0.4061, 0.4765], ["O", 0.0846, 0.6957, 0.9714], ["B", 0.9506, 0.4464, 0.9546], ["B", 0.4793, 0.9236, 0.589], ["O", 0.5413, 0.3019, 0.841], ["B", 0.09, 0.0609, 0.761], ["O", 0.0406, 0.3938, 0.7351], ["O", 0.4617, 0.1168, 0.8441], ["O", 0.8575, 0.0071, 0.4986], ["B", 0.936, 0.6331, 0.4875], ["B", 0.517, 0.1679, 0.5141], ["B", 0.5889, 0.5232, 0.4588], ["N", 0.0516, 0.1881, 0.6795], ["B", 0.9562, 0.2044, 0.604], ["B", 0.191, 0.0198, 0.5174], ["B", 0.3097, 0.6421, 0.4684], ["O", 0.0007, 0.9115, 0.9303], ["B", 0.9184, 0.94, 0.9558], ["B", 0.8639, 0.6463, 0.6711], ["O", 0.4674, 0.2076, 0.4836], ["B", 0.5228, 0.2024, 0.8584], ["N", 0.13, 0.0291, 0.7232], ["B", 0.1887, 0.3492, 0.8572], ["B", 0.3127, 0.5037, 0.8593], ["O", 0.5514, 0.8113, 0.469], ["O", 0.8454, 0.0262, 0.9545], ["O", 0.6007, 0.5668, 0.4232], ["N", 0.5827, 0.925, 0.5685], ["B", 0.6998, 0.9007, 0.5797], ["O", 0.6441, 0.4966, 0.7222], ["O", 0.3983, 0.7803, 0.8929], ["B", 0.634, 0.5895, 0.5203], ["O", 0.6981, 0.6766, 0.5347], ["N", 0.577, 0.1856, 0.8955], ["O", 0.8458, 0.8283, 0.9008], ["O", 0.5143, 0.0521, 0.5198], ["B", 0.2683, 0.7883, 0.6834], ["B", 0.8053, 0.3298, 0.959], ["B", 0.1347, 0.5278, 0.9334], ["O", 0.6953, 0.5982, 0.7905], ["O", 0.4238, 0.8319, 0.7822], ["N", 0.5563, 0.4106, 0.9124], ["N", 0.8379, 0.4311, 0.728], ["O", 0.9208, 0.2136, 0.878], ["O", 0.8864, 0.5704, 0.4602], ["B", 0.8558, 0.0183, 0.4612], ["B", 0.0322, 0.2326, 0.8801], ["B", 0.5911, 0.7881, 0.9632], ["N", 0.5305, 0.0128, 0.9359], ["N", 0.1034, 0.5581, 0.8954], ["O", 0.8421, 0.2538, 0.7619], ["N", 0.2938, 0.5254, 0.4725], ["O", 0.7773, 0.5822, 0.6842], ["N", 0.2247, 0.5568, 0.9559], ["O", 0.1075, 0.0408, 0.4943], ["O", 0.7411, 0.5029, 0.8957], ["B", 0.6319, 0.9529, 0.9218], ["O", 0.6377, 0.4849, 0.5357], ["B", 0.8048, 0.365, 0.7596], ["O", 0.6893, 0.3398, 0.5769], ["O", 0.6128, 0.7777, 0.7978], ["B", 0.3357, 0.4626, 0.4466], ["O", 0.3585, 0.015, 0.8], ["O", 0.2618, 0.8109, 0.8458], ["B", 0.272, 0.7017, 0.8331], ["B", 0.7787, 0.9601, 0.5211], ["O", 0.9673, 0.6419, 0.6895], ["B", 0.2344, 0.585, 0.7795], ["N", 0.6718, 0.9214, 0.5068], ["O", 0.9083, 0.6001, 0.8842], ["B", 0.2213, 0.1765, 0.8866], ["B", 0.9154, 0.0511, 0.7945], ["N", 0.8464, 0.4502, 0.9671], ["B", 0.8536, 0.4611, 0.4538], ["B", 0.5258, 0.8536, 0.7986], ["O", 0.2381, 0.091, 0.5441], ["B", 0.6684, 0.1162, 0.445], ["O", 0.7763, 0.6667, 0.9301], ["O", 0.9021, 0.8657, 0.9856], ["B", 0.0784, 0.0227, 0.4584], ["O", 0.7495, 0.7971, 0.458], ["O", 0.0037, 0.2843, 0.6231], ["N", 0.7085, 0.33, 0.9356], ["B", 0.0595, 0.4413, 0.8964], ["O", 0.8896, 0.4137, 0.4212], ["N", 0.3356, 0.6222, 0.855], ["N", 0.792, 0.959, 0.5602], ["O", 0.3741, 0.4414, 0.8838], ["O", 0.0406, 0.6776, 0.4799], ["B", 0.8117, 0.0805, 0.5704], ["B", 0.2808, 0.0269, 0.4293], ["B", 0.8108, 0.5901, 0.9034], ["B", 0.0923, 0.1061, 0.6979], ["O", 0.469, 0.5715, 0.6999], ["O", 0.2287, 0.4465, 0.841], ["N", 0.1595, 0.0162, 0.4291], ["O", 0.8108, 0.061, 0.7771], ["O", 0.7236, 0.8297, 0.6083], ["B", 0.4723, 0.4834, 0.8989], ["N", 0.7443, 0.1528, 0.8529], ["O", 0.7189, 0.1457, 0.5599], ["B", 0.5617, 0.579, 0.7223], ["O", 0.6934, 0.0059, 0.8961], ["B", 0.4511, 0.9469, 0.9573], ["B", 0.6759, 0.4294, 0.9148], ["N", 0.3366, 0.1281, 0.4403], ["N", 0.5193, 0.667, 0.6407], ["B", 0.3466, 0.9194, 0.7785], ["B", 0.4084, 0.6679, 0.8831], ["N", 0.5702, 0.6058, 0.4867], ["O", 0.5679, 0.6696, 0.7455], ["O", 0.0915, 0.5949, 0.4208], ["O", 0.5567, 0.462, 0.8035], ["B", 0.3246, 0.4073, 0.7795], ["B", 0.303, 0.0178, 0.9188], ["B", 0.6541, 0.4506, 0.5714], ["B", 0.6822, 0.1122, 0.8808], ["N", 0.4901, 0.8523, 0.976], ["B", 0.6599, 0.2445, 0.5583], ["O", 0.2637, 0.9033, 0.691], ["O", 0.663, 0.1695, 0.751], ["O", 0.2956, 0.1305, 0.9115], ["B", 0.4473, 0.6471, 0.6731], ["N", 0.908, 0.1241, 0.5868], ["B", 0.9489, 0.4022, 0.7128], ["O", 0.3857, 0.9854, 0.5779], ["O", 0.5639, 0.2453, 0.5372], ["O", 0.4852, 0.6005, 0.9004], ["N", 0.3804, 0.4054, 0.4181], ["O", 0.2827, 0.9454, 0.8913], ["B", 0.5852, 0.9683, 0.5312], ["B", 0.8098, 0.673, 0.5451], ["N", 0.0762, 0.3481, 0.8729], ["B", 0.6897, 0.3416, 0.4646], ["N", 0.5506, 0.0888, 0.4363], ["O", 0.258, 0.2573, 0.8625], ["B", 0.2192, 0.9456, 0.7222], ["O", 0.5178, 0.2239, 0.9518], ["O", 0.8507, 0.7168, 0.6428], ["N", 0.6377, 0.5255, 0.6004], ["O", 0.5255, 0.0098, 0.7385], ["O", 0.1056, 0.1376, 0.9792], ["B", 0.5017, 0.364, 0.8126], ["O", 0.5399, 0.9498, 0.8195], ["O", 0.8943, 0.6498, 0.521], ["N", 0.2208, 0.3597, 0.7647], ["O", 0.8447, 0.6933, 0.5798]]}, "definitions": "The barrier for holes is the channel's valence edge less the insulator's, and that for electrons is the insulator's conduction edge less the channel's. By our own rule, the glass's valence edge passes over one filled level for every 20 anions, which in oxides usually puts it 0.2 to 0.7 eV under the highest, and with nitrogen can put it further. Its conduction edge passes over up to as many empty levels that are spread over fewer than ten atoms.", "notes_on_the_results": {"why_null": "Most of this design's stacks have no gap, so charge can cross their interfaces and pin the line-up. The mean barriers are left null, as are those of each stack with no gap."}, "run_times": ["r²SCAN and HSE06 on the channel's crystal in our DFT code (8 atoms): 279 s on 16 vCPUs (AMD EPYC).", "melt, quench and vibrations of the glass with PET-MAD, 6 runs (136 atoms): 3,403 to 3,578 s each on 4 vCPUs (AMD EPYC).", "r²SCAN relaxation of the glass in our DFT code, 6 runs (136 atoms): 225 to 454 s each on 16 vCPUs (AMD EPYC).", "levels of the glass in our DFT code, once with HSE06 and twice with dielectric-dependent PBE0, 6 runs (136 atoms): 219 to 426 s each on 16 vCPUs (AMD EPYC, Intel Xeon).", "melt and quench of the insulator on the channel with PET-MAD, 10 runs (292 atoms): 1,083 to 2,457 s each on 16 vCPUs (AMD EPYC, Intel Xeon).", "r²SCAN relaxation of the stack in our DFT code, 10 runs (292 atoms): 338 to 1,257 s each on 16 vCPUs (AMD EPYC, Intel Xeon)."]}